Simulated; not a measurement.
{"formula": "Ag2ReCl7", "space_group": "C2/c", "property": "electric field gradients and quadrupole couplings", "method": {"name": "r²SCAN+rVV10", "program": "dft", "known_error": "In our tests on 74 crystals, none a known magnet or with a U, 83 quadrupole couplings lay typically 10% from the measured ones, but small ones can be far off, and in four salts with nearly degenerate d orbitals Fe's Mössbauer splittings were mostly 1.6 to 3 times too large."}, "notes": ["The gradients are for atoms at rest. Vzz is the tensor's principal value of largest size. A coupling is the size of eQVzz/h, for the isotope's tabulated quadrupole moment Q (Stone, IAEA, INDC(NDS)-0833, 2021). A site's number counts its element's sites in the structure's order. The gradients are calculated with harder PAW data than usual, which can change the gradients at elements other than Re by about a tenth.", "Spin–orbit coupling is left out, which can move the gradients at and beside Re. In our tests it moved some heavy elements' by next to nothing, and Bi's in Bi₂Se₃ by over half.", "The gradients are those of the magnetic state, whose order, uneven filling of the orbitals or slight distortion can give a site a gradient or an asymmetry that the structure's symmetry forbids. Where it makes a site's atoms differ, the largest is given. An NQR line leaves out the hyperfine field of that order, which would split it.", "The remaining notes are on the crystal's structure and ground state.", "Without a U, r²SCAN+rVV10 can turn an insulating oxide or halide with moments into a metal.", "The magnetic orders were compared without spin–orbit coupling, which is strong on Re, and can change which is lowest.", "r²SCAN+rVV10 can give a metal moments that are too large, or that the real one lacks, and can choose the wrong order."], "caution": "Some of these results are doubtful; see the notes after them.", "structure": {"cell": {"a": 11.581, "b": 9.446, "c": 10.591, "beta": 117.16}, "sites": [["Ag", "8f", 0.0989, 0.1632, 0.1321], ["Re", "4e", 0, 0.7839, 0.25], ["Cl", "4e", 0, 0.3035, 0.25], ["Cl", "8f", 0.0907, 0.382, 0.9236], ["Cl", "8f", 0.0995, 0.0316, 0.9224], ["Cl", "8f", 0.1814, 0.2035, 0.7078]], "relaxed_in": "r²SCAN+rVV10", "starting_structure": "a calculated one from the Alexandria database"}, "values": {"sites": {"Ag": {"Vzz_1e21_V_per_m2": -8.08, "asymmetry": 0.6}, "Re": {"Vzz_1e21_V_per_m2": 4.8, "asymmetry": 0.94, "Vzz_axis": "at 59° to its shortest bond (to Cl)", "isotope": "187Re", "quadrupole_coupling_size_MHz": 225, "highest_NQR_line_MHz": 60.1}, "Cl1": {"Vzz_1e21_V_per_m2": -12.8, "asymmetry": 0.69, "isotope": "35Cl", "quadrupole_coupling_size_MHz": 25.3, "highest_NQR_line_MHz": 13.6}, "Cl2": {"Vzz_1e21_V_per_m2": 14.0, "asymmetry": 0.03, "isotope": "35Cl", "quadrupole_coupling_size_MHz": 27.6, "highest_NQR_line_MHz": 13.8}, "Cl3": {"Vzz_1e21_V_per_m2": 9.09, "asymmetry": 0.96, "isotope": "35Cl", "quadrupole_coupling_size_MHz": 18.0, "highest_NQR_line_MHz": 10.3}, "Cl4": {"Vzz_1e21_V_per_m2": 14.2, "asymmetry": 0.68, "isotope": "35Cl", "quadrupole_coupling_size_MHz": 28.0, "highest_NQR_line_MHz": 15.0}}}, "ground_state": {"method": "r²SCAN+rVV10", "program": "dft", "energy_above_hull_meV_per_atom": 61, "magnetic_order": "ferromagnetic"}, "notes_on_the_results": {"notes": ["By Löwdin's projections, Re's d orbitals hold 5.29 electrons, and dxy + dx²−y² − (dxz + dyz)/2 − dz² is +0.05, with z along the axis of Vzz. These counts move charge from anions to cations, so they compare only between sites with like neighbours, and to about 0.03 electron. A positive imbalance makes Vzz more positive, but uneven p orbitals, which aren't counted, often outweigh it.", "At Ag, Cl1, Cl2, Cl3 and Cl4, a coarser mesh of k-points may change the gradient by up to a quarter, or by 0.04 × 10²¹ V/m² where it is small.", "Where the asymmetry is near 1, Vzz's sign and axis say little."]}, "run_times": {"this_property": ["r²SCAN+rVV10 single point with electric field gradients, 2 runs (20 atoms, spin-polarised, 800 eV cutoff): 5.6 min (384 k-points) and 6.6 min (192 k-points) on 16 vCPUs.", "r²SCAN+rVV10 single point (20 atoms, 192 k-points, spin-polarised): 3.9 min on 16 vCPUs (Intel Xeon).", "Together these used 4.3 vCPU-hours."]}}